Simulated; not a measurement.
{"formula": "FeB2", "space_group": "Pmmn", "property": "magnetic ground state among collinear orders", "method": {"name": "r²SCAN", "program": "dft", "known_error": "On metals of V to Ni other than oxides and halides in our tests, it told rightly whether a magnet has a net moment or is an antiferromagnet in 82 of 96, made strong magnets' net moments 14% too large on average, and gave moments to 13 of 22 that have no magnetic order. Its competing phases and elements may have used one too. Put on one zero, their energies agreed within 0.13 meV per atom in nine of ten, but about one magnetic run in fifty ended in another state."}, "notes": ["The moments are spins alone, and a site's is that within a sphere whose radius is about 0.4 of its atom's shortest bond.", "r²SCAN puts the magnetic metals Cr, Fe and Co too low in energy beside many of their compounds, so one that has been made can seem unstable, most of all where that element is among its competing phases."], "caution": "Some of these results are doubtful; see the notes after them.", "values": {"magnetic_order": "antiferromagnetic", "kind_of_order_is_decided_in_this_method": true, "net_moment_μB_per_formula_unit": 0.0, "site_moments_μB": {"Fe": [0.46, -0.46]}, "list_of_orders": [{"order": "the ground state's order (spins opposed in all of the Fe–Fe pairs at 2.83 Å and none at 3.67 Å)", "energy_meV_per_magnetic_atom": -9.9}, {"order": "spins opposed in half of the Fe–Fe pairs at 2.83 Å and half at 3.67 Å", "energy_meV_per_magnetic_atom": -5.1}, {"order": "spins opposed in none of the Fe–Fe pairs at 2.83 Å and all at 3.67 Å (0.3 μB on Fe)", "energy_meV_per_magnetic_atom": -2.3}, {"order": "no moments", "energy_meV_per_magnetic_atom": 0}]}, "structure": {"origin_choice": 2, "cell": {"a": 2.799, "b": 4.355, "c": 3.737}, "sites": [["Fe", "2a", 0.25, 0.25, 0.1511], ["B", "4e", 0.25, 0.0439, 0.6426]], "relaxed_in": "r²SCAN", "starting_structure": "a calculated one from the Alexandria database"}, "ground_state": {"method": "r²SCAN", "program": "dft", "energy_above_hull_meV_per_atom": 65}, "notes_on_the_results": {"notes": ["By their coarse meshes of k-points, the list's energies can be several meV off.", "Another structure of this formula, one from the Materials Project in space group Pnma, lies 25 meV per atom below the crystal.", "Spins are parallel out to 2.80 Å, and opposed in all of the Fe–Fe pairs at 2.82 Å and in none at 3.67 Å. The spins form (001) layers 1.1 to 2.6 Å apart, two up and two down. DFT often gives a metal weak moments that the real one lacks, so this one's may not be real.", "This is the lowest state found from 17 collinear starts. The list's distances and energies, per Fe, are from rougher runs with fewer k-points, on the structure relaxed from parallel spins. With the two compared states relaxed and with the full k-points, this state lies 13.9 meV per Fe below the state without moments."]}}